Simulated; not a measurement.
{"formula": "GaO(OH)", "space_group": "Pmn2_1", "property": "Seebeck coefficient against doping and temperature", "of": {"carriers": "holes"}, "method": {"name": "Boltzmann equation at a constant relaxation time, on HSE06's bands with spin–orbit coupling, as our own script fitted them to its levels and r²SCAN's", "program": "The DFT code and BoltzTraP2 26.3.1", "known_error": "In our only tests with gaps over 1 eV in r²SCAN, on three oxides and TiCoSb, whose gaps reach 2.2 eV, it fell short of all 14 measured coefficients, typically by a third."}, "notes": ["BoltzTraP2 interpolated the bands from 326 k-points that symmetry leaves distinct, and misses further points near the edges by about 1 meV.", "Each mass is that of one parabolic band with as many holes and the same conductivity or Seebeck coefficient.", "The values without an axis are for grains of all orientations side by side.", "While one sign of carrier conducts, the coefficient depends on how the relaxation time changes with energy, and not on its length. The second set of values has scattering in proportion to the density of states, which in doped crystals missed measurements by more, nearly always falling short, and sometimes had the wrong sign.", "Doping only moves the Fermi level in the static crystal's bands, which is crude at 10²¹ per cm³. Phonon drag and polarons are left out, and whether the crystal can be so doped or so heated isn't calculated.", "The remaining notes are on the crystal's structure and ground state.", "A real form can lie above another if it is made at high pressure or temperature. DFT can also misrank two forms, as r²SCAN puts rutile above anatase, and hcp Co above bcc.", "The gap in r²SCAN is typically 20 to 30% too narrow, by our tests."], "caution": "Some of these results are doubtful; see the notes after them.", "values": {"net_doping_per_cm3": [1e+18, 1e+19, 1e+20, 1e+21], "seebeck_coefficient_microvolt_per_K": {"300 K": [712, 513, 317, 133], "600 K": [806, 608, 410, 222], "900 K": [878, 680, 482, 291]}, "seebeck_coefficient_with_scattering_by_density_of_states_microvolt_per_K": {"300 K": [661, 463, 269, 100], "600 K": [749, 550, 353, 162], "900 K": [805, 607, 409, 216]}, "seebeck_coefficient_by_axis_microvolt_per_K": {"a": {"300 K": [753, 555, 357, 166], "600 K": [851, 653, 455, 263], "900 K": [914, 716, 518, 323]}, "b": {"300 K": [722, 524, 328, 156], "600 K": [889, 691, 495, 313], "900 K": [981, 783, 585, 391]}, "c": {"300 K": [702, 504, 307, 122], "600 K": [782, 583, 386, 194], "900 K": [840, 642, 444, 251]}}, "conductivity_over_relaxation_time_1e18_per_ohm_m_s": {"300 K": [0.011, 0.11, 1.1, 9.7], "600 K": [0.0086, 0.086, 0.85, 8.0], "900 K": [0.0072, 0.072, 0.72, 6.9]}, "conductivity_over_relaxation_time_by_axis_1e18_per_ohm_m_s": {"a": {"300 K": [0.0056, 0.056, 0.56, 5.9], "600 K": [0.006, 0.06, 0.6, 6.1], "900 K": [0.0062, 0.062, 0.62, 6.2]}, "b": {"300 K": [0.0018, 0.018, 0.18, 1.6], "600 K": [0.0019, 0.019, 0.19, 2.0], "900 K": [0.0026, 0.026, 0.26, 2.7]}, "c": {"300 K": [0.026, 0.26, 2.6, 22], "600 K": [0.018, 0.18, 1.8, 16], "900 K": [0.013, 0.13, 1.3, 12]}}, "fermi_level_below_the_valence_band_top_eV": {"300 K": [-0.16, -0.1, -0.03, 0.04], "600 K": [-0.37, -0.25, -0.13, 0.0], "900 K": [-0.61, -0.43, -0.25, -0.06]}, "conductivity_mass_in_electron_masses": {"300 K": [2.5, 2.5, 2.5, 2.9], "600 K": [3.3, 3.3, 3.3, 3.5], "900 K": [3.9, 3.9, 3.9, 4.1]}, "seebeck_mass_in_electron_masses": {"300 K": [5.4, 5.4, 5.4, 5.1], "600 K": [5.6, 5.6, 5.6, 5.8], "900 K": [6.5, 6.6, 6.6, 6.8]}, "highest_power_factor_over_relaxation_time_1e10_W_per_m_K2_s": {"300 K": 18, "600 K": 39, "900 K": 59}, "doping_at_that_power_factor_per_cm3": {"300 K": 6e+20, "600 K": 1e+21, "900 K": 1e+21}, "seebeck_coefficient_at_that_power_factor_microvolt_per_K": {"300 K": 170, "600 K": 222, "900 K": 291}, "gap_of_these_bands_eV": 5.2}, "structure": {"cell": {"a": 2.958, "b": 4.346, "c": 4.905}, "sites": [["Ga", "2a", 0, 0.2216, 0], ["O", "2a", 0, 0.0068, 0.3473], ["O", "2a", 0, 0.4983, 0.642], ["H", "2a", 0, 0.3117, 0.5184]], "relaxed_in": "r²SCAN", "starting_structure": "a calculated one from the Materials Project"}, "ground_state": {"method": "r²SCAN", "program": "dft", "energy_above_hull_meV_per_atom": 14, "magnetic_order": "none"}, "notes_on_the_results": {"notes": ["The bands are r²SCAN's, corrected by a fit to HSE06's own levels at 76 k-points. Near the edges the fit misses a point that is left out of it by about 3 meV, on average.", "The bands have a gap of 5.20 eV, against a gap of 4.08 eV in r²SCAN with spin–orbit coupling.", "Within 0.3 eV of their top, the valence bands have maxima at Γ (one valley), at the zone-boundary point k = (0, 0.5, 0) (one valley, in one spin–orbit branch, 0.01 eV lower), at a point near k = (0, 0.02, 0.35) (2 valleys, 0.18 eV lower), at the zone-boundary point k = (0, 0, 0.5) (one valley, 0.20 eV lower) and further off at other points. Here k is in the reciprocal axes of the conventional cell. Valleys with a barrier of under 15 meV between them count as one. Where the coupling parts the spins, a valley that is named for a point may lie beside it.", "The highest power factor is sought among the dopings of 10¹⁷ to 10²¹ per cm³ that give the coefficient the carriers' own sign, and leave the Fermi level within 0.5 eV of the gap. At 600 and 900 K it is still rising at one of those limits.", "The remaining notes are on the crystal's structure and ground state.", "The crystal lies 14 meV per atom above another structure of this formula, a measured one (COD 2106422) in space group Pnma."]}, "run_times": {"this_property": ["r²SCAN+SOC single point with band energies, 2 runs (8 atoms, 144 k-points): 14 s (bands at 117 k-points) and 23 s (bands at 196 k-points) on 16 vCPUs (Intel Xeon).", "r²SCAN+SOC single point with band energies, 4 runs (8 atoms, 144 k-points): from 14 s (bands at 5 k-points) to 26 s (bands at 40 k-points) on 4 vCPUs (Intel Xeon), summing to 77 s.", "Gaussian-process model of a hybrid's correction to the bands, 3 runs: 3 to 4 s each on 4 vCPUs (AMD EPYC), summing to 10 s.", "HSE06+SOC single point with band energies, 2 runs (8 atoms, 108 k-points, light settings): 56 s (bands at 28 k-points) and 72 s (bands at 20 k-points) on 16 vCPUs (Intel Xeon).", "BoltzTraP2, band interpolation and Boltzmann transport (8 atoms, 14 bands, 326 irreducible k-points): 10 s on 4 vCPUs (AMD EPYC).", "BoltzTraP2, band interpolation and search for valleys (8 atoms, 14 bands, 326 irreducible k-points): 6 s on 4 vCPUs (AMD EPYC).", "Together these used 51 vCPU-minutes."]}}